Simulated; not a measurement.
{"material": "amorphous SiO₂/largely crystalline HfO₂ with an oxide layer of 75% La and 25% Lu", "family": "dipole layers between amorphous silica and largely crystalline hafnia", "design": {"dopant": "Lu", "codopant": "La", "share": 75}, "added_cations_1e14_per_cm2": {"La": 5.44, "Lu": 1.81}, "method": "Learned potentials made this structure. NEP89 quenched the two films, and PET-MAD relaxed them, and then, with every mass set to 25 u, melted the middle of the stack at 5000 K, held it at 3200 K for 4.5 ps, cooled it to 1400 K in 9 ps and then to 100 K, and relaxed it. r²SCAN at 500 eV (PAW, Γ point, dipole correction) then relaxed it for up to 12 steps, towards 0.12 eV/Å. Atoms tagged 0 stayed where the potentials put them, and those tagged 2 moved as one body. The undoped stacks' and crystalline oxides' values were calculated beforehand in the DFT code, with the same PAW files. A threshold shift is the vacuum step of a blank, which is the same stack with a layer of HfO₂, less this stack's.", "check_against_measurements": "This method missed its check: for six elements, differences between mean shifts were 0.32 V off, where 0.25 was allowed and predicting no change gives 0.44. That supports a large change's direction, and not its size. The other quantities are unchecked. No measured shift was compared for Lu.", "limits": "There is no silicon channel, gate metal or fixed charge, and the layer was put at the interface by hand. The potentials have no explicit long-range electrostatics. PET-MAD's energies favour large dipoles more than r²SCAN's do, so it probably exaggerates differences between layers. The slab's free faces can set its gap. The melt's height is fixed by an assumed volume for each oxide, which the added thickness mostly repeats.", "note": "This is one small glass. Its step scatters from glass to glass by 0.6 to 1.2 V, depending on the layer, so only the mean of many is a prediction. A state's shares are as the DFT code divides it among the atoms, and another division would give other shares.", "zero_of_the_shifts": "The blank only adds HfO₂ to HfO₂, which should shift nothing, yet its vacuum step lies 0.26 ± 0.05 V from that of the stack with no layer, for an unknown cause. So the zero of these shifts is unsure by about that much, and those from the blank were mostly more negative than the measured ones.", "threshold_shift_of_all_cells_V": {"mean": -0.518, "standard_error": 0.065, "cells": 128, "mean_from_the_stack_with_no_layer": -0.254}, "r2SCAN": {"vacuum_step_hafnia_less_silica_eV": -1.01, "slab_gap_eV": 4.096, "highest_filled_state_shares": {"O": 0.92, "Si": 0.0, "Hf": 0.02, "Lu": 0.04, "La": 0.02}, "lowest_empty_state_shares": {"O": 0.4, "Si": 0.0, "Hf": 0.6, "Lu": 0.0, "La": 0.01}, "threshold_shift_V": -0.579, "largest_force_left_eV_per_angstrom": 0.082, "dopants": {"La": {"effective_coordination_number": 5.74, "oxygen_bond_angstrom": 2.427, "share_of_its_oxygens_on_Si": 0.28, "share_of_its_oxygens_on_Hf": 0.78}, "Lu": {"effective_coordination_number": 5.3, "oxygen_bond_angstrom": 2.197, "share_of_its_oxygens_on_Si": 0.27, "share_of_its_oxygens_on_Hf": 0.73}}, "Si_O_Si_bridges": 43, "oxygens_on_one_Si": 9, "O_O_bonds": 0}, "structure_from_the_learned_potentials": {"cell_angstrom": [10.5, 10.5, 29.0], "elements": "O Si O O Si O O O O O O O Si Si O O Si Si O O Si O O O O O O Si Si O Si Si O Si Si Si O Si O O O Si Si O O O O O Si Si O O Si Si O O O O O O Si O O O O Si O O O O Si O O O O Hf O O Hf O O O O O O O Hf O O O O O O Hf O O O O Hf O O O Hf Hf O O Hf Hf O O O O O O O O Hf O Hf O Hf Hf O Hf O Hf O Hf O Hf Hf O Hf O O Hf O Hf Hf O O Hf O Hf Lu O La La La La O O La O O Lu La O O O O O O O", "tags": "11101010001001110000010010011111101100010101111100010010000101001011001012222211221111222121212211221211112221111112122212222121211121212221121111111111111111111111", "positions_angstrom": [[2.397, 6.646, 12.317], [1.829, 6.675, 10.842], [2.275, 2.89, 9.581], [10.174, 3.996, 5.067], [5.305, 1.646, 11.428], [6.128, 1.006, 5.545], [5.444, 1.589, 9.824], [4.032, 7.667, 8.168], [0.287, 7.834, 7.383], [8.171, 8.088, 7.733], [3.98, 1.85, 12.242], [9.475, 1.37, 5.458], [5.433, 10.312, 6.439], [3.196, 4.228, 9.394], [9.62, 9.11, 9.819], [8.418, 7.44, 11.76], [9.619, 8.668, 8.133], [2.504, 10.096, 6.701], [2.319, 4.42, 5.446], [2.261, 8.677, 5.899], [0.765, 8.012, 5.839], [6.858, 7.091, 9.737], [1.303, 0.606, 6.328], [10.314, 9.224, 5.228], [6.514, 5.507, 11.757], [5.412, 8.695, 6.122], [7.575, 3.194, 5.369], [0.929, 2.848, 13.309], [5.028, 9.385, 11.819], [4.531, 4.278, 10.36], [6.922, 6.998, 11.342], [9.323, 0.452, 10.168], [10.287, 3.91, 9.586], [4.936, 7.294, 6.864], [5.367, 4.353, 11.785], [0.763, 2.699, 10.124], [6.409, 2.52, 7.671], [6.594, 1.3, 8.733], [6.242, 6.45, 7.311], [2.287, 5.467, 9.868], [8.523, 5.543, 8.291], [9.852, 8.017, 11.277], [10.264, 0.127, 6.112], [8.048, 0.981, 9.321], [1.945, 1.967, 14.179], [4.047, 9.458, 13.086], [5.911, 8.048, 12.003], [6.019, 0.223, 11.934], [9.132, 2.937, 5.776], [0.816, 5.0, 5.699], [6.099, 10.469, 7.922], [2.225, 8.042, 10.071], [6.217, 2.586, 6.046], [9.75, 4.507, 8.165], [0.804, 2.663, 11.725], [9.269, 3.171, 7.38], [0.504, 5.069, 7.297], [4.152, 6.164, 5.988], [0.719, 6.55, 5.135], [4.386, 9.381, 10.313], [3.755, 4.588, 6.218], [1.229, 4.414, 13.647], [2.544, 9.824, 8.293], [3.454, 4.271, 7.782], [0.172, 6.763, 10.682], [7.463, 6.754, 8.304], [6.285, 2.939, 11.849], [9.006, 0.5, 11.698], [3.888, 0.28, 6.298], [4.923, 3.544, 5.72], [3.356, 8.744, 9.212], [9.679, 10.195, 7.575], [3.277, 2.056, 18.091], [2.619, 2.361, 21.913], [10.393, 2.353, 22.108], [4.023, 7.603, 22.403], [2.651, 0.604, 23.864], [7.903, 0.605, 23.864], [4.945, 0.695, 17.618], [0.48, 6.548, 15.121], [10.387, 5.85, 22.112], [7.897, 4.104, 23.878], [8.245, 4.407, 17.903], [3.738, 7.569, 20.334], [8.183, 1.98, 16.949], [6.435, 0.326, 19.023], [9.27, 4.1, 22.403], [2.647, 4.102, 23.873], [0.212, 0.598, 23.922], [0.327, 3.791, 16.552], [2.61, 5.847, 21.916], [2.966, 4.096, 19.828], [7.86, 5.847, 21.918], [7.051, 3.764, 16.302], [7.87, 2.363, 21.917], [10.393, 9.348, 22.104], [9.048, 0.27, 20.169], [1.367, 8.119, 19.337], [1.36, 2.352, 23.495], [7.9, 7.601, 23.868], [10.342, 10.313, 17.215], [5.458, 7.607, 23.933], [2.292, 6.135, 19.748], [8.144, 0.038, 16.717], [8.22, 4.78, 15.049], [3.854, 0.657, 20.295], [4.023, 4.104, 22.402], [6.612, 2.356, 23.5], [5.139, 9.352, 22.111], [4.24, 7.684, 15.544], [0.652, 2.434, 18.822], [9.079, 4.024, 20.295], [9.038, 7.898, 20.25], [6.132, 10.106, 16.374], [3.593, 3.988, 15.981], [0.208, 7.601, 23.928], [2.304, 2.077, 19.843], [5.463, 0.604, 23.925], [9.275, 7.599, 22.4], [5.456, 4.104, 23.932], [2.942, 9.35, 19.762], [4.029, 0.606, 22.399], [2.648, 7.6, 23.87], [6.607, 5.853, 23.503], [5.144, 2.356, 22.11], [3.86, 9.558, 15.033], [5.136, 5.855, 22.117], [7.418, 9.242, 19.86], [2.617, 9.351, 21.915], [10.17, 4.748, 14.993], [4.292, 4.089, 17.972], [6.218, 7.8, 19.218], [1.359, 9.348, 23.495], [8.42, 9.062, 18.106], [7.869, 9.351, 21.916], [10.144, 4.075, 18.492], [0.205, 4.099, 23.929], [9.28, 0.6, 22.398], [6.61, 9.352, 23.497], [5.825, 5.319, 17.121], [6.302, 2.619, 14.777], [1.356, 5.848, 23.499], [0.557, 5.663, 19.0], [10.285, 9.465, 19.11], [4.16, 2.642, 14.34], [1.386, 0.178, 19.635], [7.344, 5.815, 19.583], [7.322, 2.437, 19.549], [2.964, 5.929, 14.393], [0.026, 8.754, 14.661], [9.931, 2.748, 13.982], [3.936, 0.943, 15.788], [7.975, 1.556, 13.471], [3.88, 9.422, 17.956], [0.079, 8.81, 12.409], [4.923, 7.377, 17.522], [1.441, 1.506, 16.487], [3.423, 6.03, 18.106], [5.721, 2.609, 17.56], [8.662, 10.254, 14.852], [4.467, 4.516, 13.107], [1.961, 9.661, 15.299], [5.736, 4.168, 19.651], [0.141, 1.249, 9.678]]}, "structure_after_r2SCAN": {"cell_angstrom": [10.5, 10.5, 29.0], "elements": "O Si O O Si O O O O O O O Si Si O O Si Si O O Si O O O O O O Si Si O Si Si O Si Si Si O Si O O O Si Si O O O O O Si Si O O Si Si O O O O O O Si O O O O Si O O O O Si O O O O Hf O O Hf O O O O O O O Hf O O O O O O Hf O O O O Hf O O O Hf Hf O O Hf Hf O O O O O O O O Hf O Hf O Hf Hf O Hf O Hf O Hf O Hf Hf O Hf O O Hf O Hf Hf O O Hf O Hf Lu O La La La La O O La O O Lu La O O O O O O O", "tags": "11101010001001110000010010011111101100010101111100010010000101001011001012222211221111222121212211221211112221111112122212222121211121212221121111111111111111111111", "positions_angstrom": [[2.264, 6.558, 12.255], [1.727, 6.643, 10.775], [2.227, 2.869, 9.53], [10.174, 3.996, 5.067], [5.158, 1.652, 11.351], [6.128, 1.006, 5.545], [5.397, 1.59, 9.768], [4.032, 7.667, 8.168], [0.287, 7.834, 7.383], [8.171, 8.088, 7.733], [3.788, 1.82, 12.084], [9.475, 1.37, 5.458], [5.433, 10.312, 6.439], [3.126, 4.223, 9.37], [9.577, 9.099, 9.814], [8.357, 7.401, 11.771], [9.619, 8.668, 8.133], [2.504, 10.096, 6.701], [2.319, 4.42, 5.446], [2.261, 8.677, 5.899], [0.765, 8.012, 5.839], [6.837, 7.068, 9.735], [1.303, 0.606, 6.328], [10.314, 9.224, 5.228], [6.376, 5.521, 11.782], [5.412, 8.695, 6.122], [7.575, 3.194, 5.369], [0.667, 2.787, 13.217], [4.943, 9.385, 11.8], [4.44, 4.306, 10.343], [6.849, 6.989, 11.341], [9.306, 0.431, 10.158], [10.25, 3.888, 9.578], [4.936, 7.294, 6.864], [5.233, 4.357, 11.789], [0.718, 2.653, 10.06], [6.409, 2.52, 7.671], [6.594, 1.3, 8.733], [6.242, 6.45, 7.311], [2.181, 5.448, 9.789], [8.523, 5.543, 8.291], [9.783, 7.99, 11.259], [10.264, 0.127, 6.112], [8.038, 0.989, 9.316], [1.672, 1.895, 14.076], [3.937, 9.448, 13.04], [5.873, 8.083, 11.985], [5.89, 0.249, 11.9], [9.132, 2.937, 5.776], [0.816, 5.0, 5.699], [6.099, 10.469, 7.922], [2.172, 8.012, 10.036], [6.217, 2.586, 6.046], [9.75, 4.507, 8.165], [0.697, 2.596, 11.647], [9.269, 3.171, 7.38], [0.504, 5.069, 7.297], [4.152, 6.164, 5.988], [0.719, 6.55, 5.135], [4.335, 9.368, 10.292], [3.755, 4.588, 6.218], [0.903, 4.359, 13.557], [2.544, 9.824, 8.293], [3.454, 4.271, 7.782], [0.075, 6.754, 10.59], [7.463, 6.754, 8.304], [6.127, 2.934, 11.815], [8.961, 0.476, 11.675], [3.888, 0.28, 6.298], [4.923, 3.544, 5.72], [3.316, 8.72, 9.202], [9.679, 10.195, 7.575], [2.85, 1.943, 17.966], [2.077, 2.182, 21.754], [9.852, 2.174, 21.949], [3.481, 7.424, 22.244], [2.11, 0.425, 23.705], [7.361, 0.426, 23.706], [4.476, 0.566, 17.538], [0.082, 6.432, 15.062], [9.845, 5.67, 21.954], [7.355, 3.925, 23.72], [7.828, 4.194, 17.738], [3.232, 7.4, 20.162], [7.778, 1.788, 16.76], [5.935, 0.168, 18.924], [8.728, 3.921, 22.245], [2.105, 3.922, 23.715], [-0.329, 0.419, 23.764], [-0.048, 3.671, 16.41], [2.069, 5.668, 21.757], [2.542, 3.93, 19.737], [7.319, 5.668, 21.759], [6.631, 3.622, 16.157], [7.328, 2.184, 21.759], [9.852, 9.169, 21.946], [8.554, 0.103, 20.017], [0.866, 7.945, 19.132], [0.819, 2.173, 23.337], [7.358, 7.422, 23.71], [9.902, 10.098, 17.0], [4.917, 7.428, 23.774], [1.826, 5.95, 19.591], [7.668, -0.141, 16.527], [7.839, 4.587, 14.902], [3.34, 0.479, 20.132], [3.481, 3.925, 22.244], [6.07, 2.176, 23.342], [4.598, 9.173, 21.953], [3.893, 7.551, 15.429], [0.207, 2.254, 18.648], [8.632, 3.849, 20.13], [8.536, 7.724, 20.09], [5.63, 9.931, 16.247], [3.305, 3.856, 15.838], [-0.333, 7.422, 23.769], [1.834, 1.913, 19.696], [4.921, 0.425, 23.767], [8.733, 7.42, 22.242], [4.914, 3.925, 23.773], [2.425, 9.174, 19.598], [3.487, 0.427, 22.241], [2.106, 7.422, 23.712], [6.065, 5.674, 23.345], [4.602, 2.177, 21.952], [3.602, 9.452, 14.966], [4.595, 5.676, 21.958], [6.932, 9.089, 19.71], [2.076, 9.172, 21.756], [9.798, 4.637, 14.863], [3.907, 3.938, 17.879], [5.756, 7.634, 19.095], [0.818, 9.169, 23.337], [7.936, 8.926, 17.955], [7.328, 9.172, 21.757], [9.721, 3.895, 18.324], [-0.336, 3.92, 23.771], [8.738, 0.421, 22.239], [6.068, 9.174, 23.339], [5.439, 5.206, 17.024], [5.957, 2.413, 14.66], [0.814, 5.669, 23.341], [0.092, 5.49, 18.856], [9.808, 9.298, 18.927], [3.852, 2.495, 14.211], [0.884, 0.016, 19.467], [6.956, 5.672, 19.384], [6.92, 2.256, 19.378], [2.68, 5.783, 14.357], [-0.307, 8.642, 14.642], [9.669, 2.638, 13.857], [3.545, 0.854, 15.699], [7.713, 1.472, 13.379], [3.394, 9.279, 17.817], [0.031, 8.753, 12.39], [4.456, 7.216, 17.431], [1.066, 1.334, 16.321], [2.954, 5.836, 17.947], [5.321, 2.446, 17.43], [8.218, 10.065, 14.685], [4.294, 4.447, 13.089], [1.675, 9.547, 15.166], [5.313, 4.016, 19.503], [0.117, 1.2, 9.611]]}, "run_times": ["melt and quench of 2 cells with the learned potential PET-MAD, 64 runs (164 atoms): 2,238 to 6,788 s each on 4 vCPUs (AMD EPYC, Intel Xeon).", "r²SCAN relaxation, 128 runs (164 atoms): 142 to 1,430 s each on 16 vCPUs (AMD EPYC, Intel Xeon).", "HSE06 single point, 4 runs (164 atoms): 454 to 847 s each on 16 vCPUs (AMD EPYC, Intel Xeon)."]}